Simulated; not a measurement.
{"material": "HfMo₂ on diamond(001)", "family": "contacts to diamond", "design": {"semiconductor": "diamond", "face": "(001)", "contact": "HfMo2", "termination": null}, "name": "HfMo₂ on diamond(001)", "semiconductor": "diamond", "semiconductor_face": "(001)", "contact": "HfMo2", "contact_structure": "relaxed from COD 1522747", "contact_space_group": "Fd-3m", "spin": "none, so any magnetic order is left out", "terminating_element": null, "segregated_element": null, "method": "Periodic cells of alternating semiconductor and contact, each with two interfaces and its own orientation of the contact, which takes the strain. The learned potential PET-MAD chose each cell's endings and arrangement. Our DFT code then relaxed all but the semiconductor's middle in r²SCAN (PAW, 480 eV). A barrier joins r²SCAN's Fermi level to the bulk's HSE06 band edges through the electrostatic potential in that middle, with spin–orbit coupling in the valence edge. It and the interface energy are means of the cell's two interfaces. The interface energy is against the bulk semiconductor and the strained contact, whose strain energy is the learned potential's, at the chemical potentials given, which are in the middle of any range that is left free, and against the pure element for any added atoms. That with no reservoir has each cell at the potentials that favour it least, of those that the two crystals allow. A relaxation has settled once its forces are under 0.12 eV/Å and the next step promises under 0.03 eV, or once they are under 0.35 eV/Å and two steps have gained under 0.03 eV.", "check_against_measurements": {"summary": "This method failed its comparison with measurements on such contacts. Against published hole barriers of 38 contacts on bare or terminated diamond, it was 0.62 eV off (root mean square), and 0.31 eV too high on average. The difference between two contacts or terminations was 0.66 eV off, which ties with the 0.67 eV of predicting none. Compounds and interface energies are unchecked. That comparison came before terminated faces were made to keep their order, and a rerun of most of those cases was no better. The calculated gap is 5.30 eV, against a measured 5.47 (as quoted by Baumann and Nemanich, Journal of Applied Physics 83, 2072, 1998). So these values are this method's, and aren't known to be a real contact's.", "properties": {}}, "notes": ["every interface is clean and at 0 K; the search lets the outer 3 to 4 Å of each crystal mix, which for a reactive metal can take up most or all of the contact, as that may be only 11 Å thick", "the search is short and can miss the lowest arrangement, and the barriers have no image lowering or band bending", "the k-mesh is shifted to leave out the zone's centre, so states at a band's very edge aren't sampled; a negative barrier means that the Fermi level lies in the band, and its size is rough", "VASP supplied the band edges' small steps from the k-mesh to the true extrema, and the spin–orbit shift"], "electron_barrier_eV": 3.97, "hole_barrier_eV": 1.33, "hse06_band_gap_eV": 5.3, "interface_energy_J_per_m2": 3.51, "interface_energy_with_no_reservoir_J_per_m2": 3.57, "values_are": "means over the cells", "cells_without_a_result": 0, "barrier_standard_error_eV": 0.1, "barrier_standard_error_is": "from these cells' scatter", "chemical_potentials_against_the_elements_eV": {"C": 0.0, "Hf": -0.25, "Mo": -0.13}, "cells": [{"contact_face": "(100)", "contact_strains_percent": [0.1, 0.1], "area_angstrom2": 57.1, "formula": "C177Hf14Mo24", "electron_barrier_eV": 4.08, "hole_barrier_eV": 1.21, "interface_energy_J_per_m2": 3.87, "k_mesh": [4, 4, 1], "largest_force_eV_per_angstrom": 0.266, "relaxation_settled": true, "thickest_mixed_layer_angstrom": 0.2, "contact_atoms": 38, "contact_atoms_over_3.6_angstrom_from_the_semiconductors": 21, "structure_from_the_learned_potential": {"lattice_angstrom": [[7.553, 0.0, 0.0], [0.0, 7.553, 0.0], [1.982, 0.882, 29.747]], "species": ["Mo", "Mo", "Mo", "Mo", "Hf", "Hf", "Mo", "Mo", "Mo", "Mo", "Hf", "C", "Hf", "C", "C", "C", "C", "C", "C", "C", "C", "C", "C", "C", "C", "C", "C", "C", "C", "C", "C", "C", "C", "C", "C", "C", "C", "C", "C", "C", "C", "C", "C", "C", "C", "C", "C", "C", "C", "C", "C", "C", "C", "C", "C", "C", "C", "C", "C", "C", "C", "C", "C", "C", "C", "C", "C", "C", "C", "C", "C", "C", "C", "C", "C", "C", "C", "C", "C", "C", "C", "C", "C", "C", "C", "C", "C", "C", "C", "C", "C", "C", "C", "C", "C", "C", "C", "C", "C", "C", "C", "C", "C", "C", "C", "C", "C", "C", "C", "C", "C", "C", "C", "C", "C", "C", "C", "C", "C", "C", "C", "C", "C", "C", "C", "C", "C", "C", "C", "C", "C", "C", "C", "C", "C", "C", "C", "C", "C", "C", "C", "C", "C", "C", "C", "C", "C", "C", "C", "C", "C", "C", "C", "C", "C", "C", "C", "C", "C", "C", "C", "C", "C", "C", "C", "C", "C", "C", "C", "C", "C", "C", "C", "C", "C", "C", "C", "C", "C", "C", "C", "C", "C", "C", "C", "C", "C", "C", "C", "Mo", "Hf", "Hf", "Mo", "Mo", "Mo", "Hf", "Hf", "Mo", "Mo", "Mo", "Mo", "Hf", "Hf", "Mo", "Mo", "Mo", "Mo", "Hf", "Hf", "Mo", "Mo", "Mo", "Mo", "Hf", "Hf"], "cartesian_positions_angstrom": [[1.328, 1.548, -12.752], [3.237, 3.484, -12.745], [7.021, 7.202, -12.621], [5.116, 5.317, -12.591], [4.139, 0.558, -11.956], [0.424, 4.335, -11.574], [6.903, 1.523, -10.796], [1.338, 7.161, -10.726], [5.128, 3.442, -10.716], [3.236, 5.407, -10.62], [2.327, 2.457, -10.139], [4.651, 1.441, -10.062], [6.098, 6.354, -9.823], [3.844, 3.79, -8.972], [3.92, 6.308, -8.911], [1.091, 6.278, -8.908], [6.696, 3.83, -8.9], [0.797, 3.791, -8.901], [3.893, 1.279, -8.877], [0.777, 1.213, -8.831], [6.749, 1.199, -8.734], [3.789, 0.006, -8.08], [3.799, 5.034, -8.077], [1.173, 5.036, -8.072], [3.763, 2.543, -8.054], [1.15, 2.526, -8.025], [1.184, 7.518, -8.018], [6.368, 2.524, -8.01], [6.346, 5.0, -7.967], [6.354, 0.03, -7.905], [2.502, 5.024, -7.188], [2.502, 0.008, -7.178], [5.07, 2.533, -7.155], [5.061, 5.017, -7.15], [2.488, 2.522, -7.158], [5.058, 0.01, -7.122], [7.54, 5.076, -7.074], [7.55, 7.489, -7.03], [7.54, 2.528, -7.036], [2.507, 6.292, -6.282], [2.517, 1.26, -6.268], [5.044, 6.288, -6.25], [2.502, 3.774, -6.267], [5.046, 3.772, -6.244], [5.033, 1.269, -6.24], [0.006, 1.246, -6.183], [0.005, 3.797, -6.197], [7.557, 6.28, -6.158], [3.774, 6.29, -5.373], [3.771, 1.264, -5.354], [3.775, 3.78, -5.37], [1.277, 6.289, -5.326], [1.274, 1.257, -5.341], [1.263, 3.775, -5.334], [6.289, 1.26, -5.326], [6.282, 6.295, -5.319], [6.295, 3.773, -5.328], [3.773, 7.549, -4.462], [3.775, 5.034, -4.465], [3.772, 2.526, -4.464], [1.269, 7.556, -4.444], [1.268, 2.511, -4.444], [1.27, 5.031, -4.443], [6.286, 0.002, -4.436], [6.285, 5.034, -4.443], [6.29, 2.516, -4.438], [0.0, 0.0, -3.561], [0.0, 2.518, -3.561], [0.0, 5.036, -3.561], [2.518, 0.0, -3.561], [2.518, 2.518, -3.561], [2.518, 5.036, -3.561], [5.036, 0.0, -3.561], [5.036, 2.518, -3.561], [5.036, 5.036, -3.561], [0.0, 1.259, -2.67], [0.0, 3.777, -2.67], [0.0, 6.294, -2.67], [2.518, 1.259, -2.67], [2.518, 3.777, -2.67], [2.518, 6.294, -2.67], [5.036, 1.259, -2.67], [5.036, 3.777, -2.67], [5.036, 6.294, -2.67], [1.259, 6.294, -1.78], [1.259, 1.259, -1.78], [1.259, 3.777, -1.78], [3.777, 6.294, -1.78], [3.777, 1.259, -1.78], [3.777, 3.777, -1.78], [6.294, 6.294, -1.78], [6.294, 1.259, -1.78], [6.294, 3.777, -1.78], [1.259, 7.553, -0.89], [1.259, 2.518, -0.89], [1.259, 5.036, -0.89], [3.777, 7.553, -0.89], [3.777, 2.518, -0.89], [3.777, 5.036, -0.89], [6.294, 7.553, -0.89], [6.294, 2.518, -0.89], [6.294, 5.036, -0.89], [2.518, 5.036, 0.0], [2.518, 0.0, 0.0], [2.518, 2.518, 0.0], [5.036, 5.036, 0.0], [5.036, 0.0, 0.0], [5.036, 2.518, 0.0], [7.553, 5.036, 0.0], [7.553, 0.0, 0.0], [7.553, 2.518, 0.0], [2.518, 6.294, 0.89], [2.518, 1.259, 0.89], [2.518, 3.777, 0.89], [5.036, 6.294, 0.89], [5.036, 1.259, 0.89], [5.036, 3.777, 0.89], [7.553, 6.294, 0.89], [7.553, 1.259, 0.89], [7.553, 3.777, 0.89], [3.777, 3.777, 1.78], [3.777, 6.294, 1.78], [3.777, 1.259, 1.78], [6.294, 3.777, 1.78], [6.294, 6.294, 1.78], [6.294, 1.259, 1.78], [1.259, 3.777, 1.78], [1.259, 6.294, 1.78], [1.259, 1.259, 1.78], [3.777, 5.036, 2.67], [3.777, 7.553, 2.67], [3.777, 2.518, 2.67], [6.294, 5.036, 2.67], [6.294, 7.553, 2.67], [6.294, 2.518, 2.67], [1.259, 5.036, 2.67], [1.259, 7.553, 2.67], [1.259, 2.518, 2.67], [5.036, 2.518, 3.561], [5.036, 5.036, 3.561], [5.036, 0.0, 3.561], [7.553, 2.518, 3.561], [7.553, 5.036, 3.561], [7.553, 0.0, 3.561], [2.518, 2.518, 3.561], [2.518, 5.036, 3.561], [2.518, 0.0, 3.561], [7.56, 3.775, 4.42], [5.02, 3.776, 4.429], [2.539, 3.776, 4.428], [5.038, 6.29, 4.454], [0.018, 6.292, 4.453], [2.508, 6.293, 4.463], [5.04, 1.263, 4.463], [7.553, 1.258, 4.461], [2.521, 1.265, 4.476], [6.266, 3.767, 5.252], [1.312, 3.791, 5.282], [6.328, 6.278, 5.319], [1.245, 1.28, 5.368], [3.774, 3.78, 5.353], [3.758, 6.276, 5.335], [6.297, 1.265, 5.356], [1.246, 6.293, 5.386], [3.792, 1.251, 5.383], [6.317, 4.949, 6.166], [1.263, 2.583, 6.197], [1.265, 5.002, 6.246], [6.296, 2.576, 6.23], [6.291, 7.552, 6.24], [3.775, 7.509, 6.255], [3.784, 5.034, 6.261], [1.218, 0.026, 6.295], [3.797, 2.54, 6.291], [-0.001, 2.943, 6.93], [5.093, 4.976, 7.033], [5.067, 7.381, 7.036], [7.548, 4.661, 7.041], [5.083, 2.586, 7.161], [2.507, 2.571, 7.176], [7.482, 0.014, 7.176], [2.479, 0.017, 7.211], [2.507, 5.061, 7.223], [5.35, 6.112, 7.885], [2.484, 1.318, 8.038], [2.494, 3.822, 8.087], [2.356, 6.334, 8.139], [7.374, 0.627, 8.476], [5.141, 2.345, 8.571], [7.244, 6.13, 8.902], [0.403, 3.188, 8.933], [4.226, 7.546, 8.972], [5.114, 4.409, 9.198], [3.306, 2.552, 9.695], [1.422, 0.513, 9.724], [2.388, 5.295, 10.322], [6.173, 1.501, 10.515], [7.03, 4.412, 11.34], [5.296, 6.18, 11.37], [1.401, 2.456, 11.544], [3.37, 0.53, 11.59], [4.293, 3.434, 12.354], [0.491, 7.115, 12.372], [3.31, 6.198, 13.315], [7.105, 2.446, 13.293], [5.234, 0.541, 13.311], [1.444, 4.342, 13.284], [6.164, 5.274, 14.224], [2.377, 1.489, 14.271], [1.438, 6.194, 15.242], [5.216, 2.448, 15.137], [7.118, 0.497, 15.181], [3.316, 4.349, 15.216], [0.486, 3.391, 16.113], [4.249, 7.135, 16.153]]}, "structure_relaxed_in_r2scan": {"lattice_angstrom": [[7.553, 0.0, 0.0], [0.0, 7.553, 0.0], [2.033, 0.913, 29.803]], "species": ["Mo", "Mo", "Mo", "Mo", "Hf", "Hf", "Mo", "Mo", "Mo", "Mo", "Hf", "C", "Hf", "C", "C", "C", "C", "C", "C", "C", "C", "C", "C", "C", "C", "C", "C", "C", "C", "C", "C", "C", "C", "C", "C", "C", "C", "C", "C", "C", "C", "C", "C", "C", "C", "C", "C", "C", "C", "C", "C", "C", "C", "C", "C", "C", "C", "C", "C", "C", "C", "C", "C", "C", "C", "C", "C", "C", "C", "C", "C", "C", "C", "C", "C", "C", "C", "C", "C", "C", "C", "C", "C", "C", "C", "C", "C", "C", "C", "C", "C", "C", "C", "C", "C", "C", "C", "C", "C", "C", "C", "C", "C", "C", "C", "C", "C", "C", "C", "C", "C", "C", "C", "C", "C", "C", "C", "C", "C", "C", "C", "C", "C", "C", "C", "C", "C", "C", "C", "C", "C", "C", "C", "C", "C", "C", "C", "C", "C", "C", "C", "C", "C", "C", "C", "C", "C", "C", "C", "C", "C", "C", "C", "C", "C", "C", "C", "C", "C", "C", "C", "C", "C", "C", "C", "C", "C", "C", "C", "C", "C", "C", "C", "C", "C", "C", "C", "C", "C", "C", "C", "C", "C", "C", "C", "C", "C", "C", "C", "Mo", "Hf", "Hf", "Mo", "Mo", "Mo", "Hf", "Hf", "Mo", "Mo", "Mo", "Mo", "Hf", "Hf", "Mo", "Mo", "Mo", "Mo", "Hf", "Hf", "Mo", "Mo", "Mo", "Mo", "Hf", "Hf"], "cartesian_positions_angstrom": [[1.305, 1.593, -12.746], [3.182, 3.512, -12.725], [6.989, 7.247, -12.664], [5.075, 5.343, -12.608], [4.1, 0.599, -11.876], [0.375, 4.395, -11.63], [6.871, 1.564, -10.819], [1.326, 7.161, -10.737], [5.117, 3.448, -10.733], [3.178, 5.4, -10.61], [2.277, 2.518, -10.11], [4.78, 1.47, -9.982], [6.088, 6.402, -9.805], [3.841, 3.804, -8.965], [3.915, 6.313, -8.895], [1.145, 6.284, -8.898], [6.694, 3.821, -8.842], [0.773, 3.796, -8.897], [3.912, 1.27, -8.895], [0.777, 1.222, -8.827], [6.76, 1.211, -8.728], [3.801, 0.008, -8.075], [3.78, 5.043, -8.076], [1.185, 5.04, -8.066], [3.758, 2.553, -8.068], [1.14, 2.526, -8.007], [1.206, 7.519, -8.019], [6.362, 2.526, -8.012], [6.35, 4.991, -7.972], [6.356, 0.04, -7.913], [2.496, 5.027, -7.176], [2.514, 0.018, -7.175], [5.064, 2.524, -7.16], [5.068, 5.018, -7.155], [2.488, 2.522, -7.167], [5.065, 0.029, -7.124], [7.551, 5.07, -7.074], [7.56, 7.499, -7.039], [7.539, 2.52, -7.028], [2.512, 6.3, -6.275], [2.503, 1.262, -6.26], [5.048, 6.295, -6.26], [2.5, 3.778, -6.266], [5.034, 3.776, -6.253], [5.036, 1.274, -6.235], [0.006, 1.245, -6.178], [-0.002, 3.79, -6.192], [7.56, 6.284, -6.178], [3.781, 6.291, -5.374], [3.77, 1.27, -5.36], [3.77, 3.773, -5.367], [1.271, 6.292, -5.333], [1.265, 1.262, -5.325], [1.261, 3.783, -5.334], [6.292, 1.261, -5.322], [6.287, 6.289, -5.327], [6.288, 3.779, -5.331], [3.774, 7.553, -4.469], [3.775, 5.036, -4.468], [3.771, 2.521, -4.46], [1.269, 7.551, -4.446], [1.268, 2.524, -4.444], [1.27, 5.038, -4.446], [6.286, -0.002, -4.444], [6.285, 5.035, -4.443], [6.289, 2.522, -4.442], [0.0, 0.0, -3.561], [0.0, 2.518, -3.561], [0.0, 5.036, -3.561], [2.518, 0.0, -3.561], [2.518, 2.518, -3.561], [2.518, 5.036, -3.561], [5.036, 0.0, -3.561], [5.036, 2.518, -3.561], [5.036, 5.036, -3.561], [0.0, 1.259, -2.67], [0.0, 3.777, -2.67], [0.0, 6.294, -2.67], [2.518, 1.259, -2.67], [2.518, 3.777, -2.67], [2.518, 6.294, -2.67], [5.036, 1.259, -2.67], [5.036, 3.777, -2.67], [5.036, 6.294, -2.67], [1.259, 6.294, -1.78], [1.259, 1.259, -1.78], [1.259, 3.777, -1.78], [3.777, 6.294, -1.78], [3.777, 1.259, -1.78], [3.777, 3.777, -1.78], [6.294, 6.294, -1.78], [6.294, 1.259, -1.78], [6.294, 3.777, -1.78], [1.259, 7.553, -0.89], [1.259, 2.518, -0.89], [1.259, 5.036, -0.89], [3.777, 7.553, -0.89], [3.777, 2.518, -0.89], [3.777, 5.036, -0.89], [6.294, 7.553, -0.89], [6.294, 2.518, -0.89], [6.294, 5.036, -0.89], [2.518, 5.036, 0.0], [2.518, 0.0, 0.0], [2.518, 2.518, 0.0], [5.036, 5.036, 0.0], [5.036, 0.0, 0.0], [5.036, 2.518, 0.0], [7.553, 5.036, 0.0], [7.553, 0.0, 0.0], [7.553, 2.518, 0.0], [2.518, 6.294, 0.89], [2.518, 1.259, 0.89], [2.518, 3.777, 0.89], [5.036, 6.294, 0.89], [5.036, 1.259, 0.89], [5.036, 3.777, 0.89], [7.553, 6.294, 0.89], [7.553, 1.259, 0.89], [7.553, 3.777, 0.89], [3.777, 3.777, 1.78], [3.777, 6.294, 1.78], [3.777, 1.259, 1.78], [6.294, 3.777, 1.78], [6.294, 6.294, 1.78], [6.294, 1.259, 1.78], [1.259, 3.777, 1.78], [1.259, 6.294, 1.78], [1.259, 1.259, 1.78], [3.777, 5.036, 2.67], [3.777, 7.553, 2.67], [3.777, 2.518, 2.67], [6.294, 5.036, 2.67], [6.294, 7.553, 2.67], [6.294, 2.518, 2.67], [1.259, 5.036, 2.67], [1.259, 7.553, 2.67], [1.259, 2.518, 2.67], [5.036, 2.518, 3.561], [5.036, 5.036, 3.561], [5.036, 0.0, 3.561], [7.553, 2.518, 3.561], [7.553, 5.036, 3.561], [7.553, 0.0, 3.561], [2.518, 2.518, 3.561], [2.518, 5.036, 3.561], [2.518, 0.0, 3.561], [7.559, 3.775, 4.42], [5.021, 3.776, 4.428], [2.536, 3.778, 4.432], [5.036, 6.29, 4.456], [0.009, 6.293, 4.456], [2.508, 6.291, 4.463], [5.032, 1.261, 4.471], [7.552, 1.263, 4.463], [2.517, 1.262, 4.476], [6.273, 3.771, 5.254], [1.307, 3.8, 5.292], [6.318, 6.275, 5.327], [1.244, 1.279, 5.372], [3.768, 3.776, 5.354], [3.754, 6.277, 5.344], [6.292, 1.263, 5.359], [1.248, 6.303, 5.388], [3.786, 1.252, 5.388], [6.324, 4.953, 6.165], [1.252, 2.585, 6.199], [1.267, 5.012, 6.249], [6.292, 2.576, 6.225], [6.291, 7.544, 6.25], [3.779, 7.506, 6.26], [3.772, 5.029, 6.258], [1.214, 0.027, 6.299], [3.794, 2.538, 6.298], [-0.008, 2.918, 6.939], [5.092, 4.979, 7.001], [5.06, 7.385, 7.054], [7.553, 4.71, 7.058], [5.084, 2.63, 7.152], [2.506, 2.559, 7.176], [7.484, 0.019, 7.174], [2.466, 0.016, 7.21], [2.505, 5.057, 7.23], [5.335, 6.064, 7.919], [2.48, 1.319, 8.037], [2.526, 3.808, 8.096], [2.358, 6.327, 8.132], [7.408, 0.653, 8.467], [5.183, 2.326, 8.563], [7.289, 6.124, 8.906], [0.444, 3.179, 8.913], [4.232, 7.536, 8.974], [5.107, 4.373, 9.226], [3.332, 2.547, 9.722], [1.451, 0.525, 9.756], [2.385, 5.312, 10.333], [6.203, 1.506, 10.484], [7.018, 4.432, 11.348], [5.305, 6.198, 11.421], [1.435, 2.505, 11.584], [3.364, 0.543, 11.611], [4.323, 3.451, 12.361], [0.49, 7.162, 12.395], [3.336, 6.233, 13.352], [7.1, 2.502, 13.354], [5.237, 0.577, 13.374], [1.438, 4.379, 13.337], [6.169, 5.324, 14.268], [2.373, 1.533, 14.308], [1.436, 6.245, 15.26], [5.221, 2.492, 15.205], [7.131, 0.566, 15.228], [3.305, 4.402, 15.237], [0.478, 3.444, 16.195], [4.264, 7.189, 16.218]]}}, {"contact_face": "(100)", "contact_strains_percent": [-5.7, -5.7], "area_angstrom2": 25.4, "formula": "C88Hf8Mo14", "electron_barrier_eV": 3.74, "hole_barrier_eV": 1.56, "interface_energy_J_per_m2": 2.97, "k_mesh": [6, 6, 1], "largest_force_eV_per_angstrom": 0.333, "relaxation_settled": true, "thickest_mixed_layer_angstrom": 0.0, "contact_atoms": 22, "contact_atoms_over_3.6_angstrom_from_the_semiconductors": 16, "structure_from_the_learned_potential": {"lattice_angstrom": [[5.035, 0.0, 0.0], [0.0, 5.035, 0.0], [-0.011, 1.255, 34.951]], "species": ["Mo", "Mo", "Hf", "Mo", "Mo", "Hf", "C", "C", "C", "C", "C", "C", "C", "C", "C", "C", "C", "C", "C", "C", "C", "C", "C", "C", "C", "C", "C", "C", "C", "C", "C", "C", "C", "C", "C", "C", "C", "C", "C", "C", "C", "C", "C", "C", "C", "C", "C", "C", "C", "C", "C", "C", "C", "C", "C", "C", "C", "C", "C", "C", "C", "C", "C", "C", "C", "C", "C", "C", "C", "C", "C", "C", "C", "C", "C", "C", "C", "C", "C", "C", "C", "C", "C", "C", "C", "C", "C", "C", "C", "C", "C", "C", "C", "C", "Hf", "Mo", "Mo", "Hf", "Mo", "Mo", "Hf", "Mo", "Mo", "Hf", "Mo", "Mo", "Hf", "Mo", "Mo", "Hf"], "cartesian_positions_angstrom": [[1.278, 2.505, -13.016], [3.761, 2.506, -13.016], [5.038, 5.024, -12.162], [2.517, 3.863, -10.916], [2.519, 1.152, -10.917], [5.039, 2.508, -10.131], [3.354, 1.249, -8.854], [1.681, 3.764, -8.848], [3.351, 3.764, -8.853], [1.682, 1.247, -8.843], [3.685, -0.01, -8.034], [1.356, 5.022, -8.028], [3.686, 2.506, -8.009], [1.35, 2.508, -8.007], [5.035, 5.029, -7.222], [5.034, 2.507, -7.182], [2.522, 5.028, -7.024], [2.52, 2.511, -7.017], [5.04, 3.771, -6.275], [5.039, 1.247, -6.276], [2.514, 1.248, -6.172], [2.517, 3.772, -6.172], [1.246, 1.255, -5.336], [3.789, 1.256, -5.339], [1.251, 3.771, -5.334], [3.788, 3.772, -5.335], [1.249, 2.511, -4.443], [1.245, 5.031, -4.446], [3.794, 2.513, -4.444], [3.784, 5.032, -4.449], [2.518, 2.518, -3.561], [2.518, 0.0, -3.561], [0.0, 2.518, -3.561], [0.0, 0.0, -3.561], [2.518, 3.777, -2.67], [2.518, 1.259, -2.67], [0.0, 3.777, -2.67], [0.0, 1.259, -2.67], [3.777, 1.259, -1.78], [3.777, 3.777, -1.78], [1.259, 1.259, -1.78], [1.259, 3.777, -1.78], [3.777, 2.518, -0.89], [3.777, 5.036, -0.89], [1.259, 2.518, -0.89], [1.259, 5.036, -0.89], [0.0, 0.0, 0.0], [0.0, 2.518, 0.0], [2.518, 0.0, 0.0], [2.518, 2.518, 0.0], [0.0, 1.259, 0.89], [0.0, 3.777, 0.89], [2.518, 1.259, 0.89], [2.518, 3.777, 0.89], [1.259, 3.777, 1.78], [1.259, 1.259, 1.78], [3.777, 3.777, 1.78], [3.777, 1.259, 1.78], [1.259, 0.0, 2.67], [1.259, 2.518, 2.67], [3.777, 0.0, 2.67], [3.777, 2.518, 2.67], [2.518, 2.518, 3.561], [2.518, 0.0, 3.561], [5.036, 2.518, 3.561], [5.036, 0.0, 3.561], [2.518, 1.261, 4.445], [2.516, 3.775, 4.445], [-0.003, 3.777, 4.455], [5.034, 1.259, 4.453], [3.76, 3.782, 5.342], [1.271, 1.265, 5.336], [1.271, 3.78, 5.338], [3.764, 1.265, 5.34], [3.764, 5.043, 6.232], [1.274, 2.521, 6.228], [1.271, 5.042, 6.224], [3.76, 2.522, 6.229], [5.038, -0.001, 7.072], [-0.002, 2.509, 7.064], [2.514, 0.001, 7.167], [2.518, 2.514, 7.17], [5.03, 3.769, 7.912], [5.032, 1.258, 7.922], [2.513, 3.777, 8.074], [2.512, 1.257, 8.104], [1.159, 3.772, 8.905], [3.865, 3.771, 8.906], [1.163, 1.249, 8.922], [3.863, 1.253, 8.922], [0.827, 2.508, 9.734], [4.193, 2.508, 9.738], [0.83, 5.032, 9.741], [4.196, -0.004, 9.739], [2.516, 3.768, 11.031], [5.031, 2.415, 11.806], [5.03, 0.086, 11.809], [2.515, 1.246, 13.055], [3.792, 3.762, 13.906], [1.234, 3.761, 13.907], [5.031, 1.246, 14.935], [2.511, 5.016, 15.927], [2.513, 2.509, 15.93], [5.03, 3.764, 16.922], [3.769, 1.242, 17.92], [1.254, 1.244, 17.921], [2.511, 3.764, 18.922], [5.026, 2.506, 19.911], [5.028, 5.017, 19.913], [2.51, 1.246, 20.911]]}, "structure_relaxed_in_r2scan": {"lattice_angstrom": [[5.035, 0.0, 0.0], [0.0, 5.035, 0.0], [0.005, 1.262, 35.092]], "species": ["Mo", "Mo", "Hf", "Mo", "Mo", "Hf", "C", "C", "C", "C", "C", "C", "C", "C", "C", "C", "C", "C", "C", "C", "C", "C", "C", "C", "C", "C", "C", "C", "C", "C", "C", "C", "C", "C", "C", "C", "C", "C", "C", "C", "C", "C", "C", "C", "C", "C", "C", "C", "C", "C", "C", "C", "C", "C", "C", "C", "C", "C", "C", "C", "C", "C", "C", "C", "C", "C", "C", "C", "C", "C", "C", "C", "C", "C", "C", "C", "C", "C", "C", "C", "C", "C", "C", "C", "C", "C", "C", "C", "C", "C", "C", "C", "C", "C", "Hf", "Mo", "Mo", "Hf", "Mo", "Mo", "Hf", "Mo", "Mo", "Hf", "Mo", "Mo", "Hf", "Mo", "Mo", "Hf"], "cartesian_positions_angstrom": [[1.272, 2.511, -13.046], [3.754, 2.511, -13.046], [5.03, 5.029, -12.222], [2.512, 3.884, -10.971], [2.512, 1.14, -10.97], [5.03, 2.512, -10.146], [3.329, 1.258, -8.858], [1.696, 3.765, -8.858], [3.33, 3.768, -8.861], [1.694, 1.256, -8.856], [3.682, -0.006, -8.05], [1.346, 5.027, -8.051], [3.675, 2.515, -8.015], [1.351, 2.511, -8.015], [5.032, 5.036, -7.232], [5.03, 2.511, -7.197], [2.513, 5.036, -7.043], [2.513, 2.511, -7.022], [5.032, 3.779, -6.294], [5.033, 1.25, -6.286], [2.514, 1.252, -6.177], [2.514, 3.777, -6.186], [1.242, 1.257, -5.339], [3.787, 1.257, -5.338], [1.242, 3.778, -5.346], [3.786, 3.777, -5.345], [1.246, 2.52, -4.452], [1.243, 5.033, -4.452], [3.793, 2.519, -4.451], [3.789, 5.032, -4.452], [2.518, 2.518, -3.561], [2.518, 0.0, -3.561], [0.0, 2.518, -3.561], [0.0, 0.0, -3.561], [2.518, 3.777, -2.67], [2.518, 1.259, -2.67], [0.0, 3.777, -2.67], [0.0, 1.259, -2.67], [3.777, 1.259, -1.78], [3.777, 3.777, -1.78], [1.259, 1.259, -1.78], [1.259, 3.777, -1.78], [3.777, 2.518, -0.89], [3.777, 5.036, -0.89], [1.259, 2.518, -0.89], [1.259, 5.036, -0.89], [0.0, 0.0, 0.0], [0.0, 2.518, 0.0], [2.518, 0.0, 0.0], [2.518, 2.518, 0.0], [0.0, 1.259, 0.89], [0.0, 3.777, 0.89], [2.518, 1.259, 0.89], [2.518, 3.777, 0.89], [1.259, 3.777, 1.78], [1.259, 1.259, 1.78], [3.777, 3.777, 1.78], [3.777, 1.259, 1.78], [1.259, 0.0, 2.67], [1.259, 2.518, 2.67], [3.777, 0.0, 2.67], [3.777, 2.518, 2.67], [2.518, 2.518, 3.561], [2.518, 0.0, 3.561], [5.036, 2.518, 3.561], [5.036, 0.0, 3.561], [2.521, 1.258, 4.443], [2.519, 3.777, 4.446], [0.003, 3.777, 4.456], [5.033, 1.258, 4.454], [3.764, 3.778, 5.343], [1.274, 1.269, 5.334], [1.276, 3.779, 5.345], [3.762, 1.269, 5.343], [3.764, 5.043, 6.228], [1.278, 2.518, 6.234], [1.277, 5.047, 6.224], [3.763, 2.522, 6.238], [5.039, 0.004, 7.064], [0.004, 2.512, 7.071], [2.519, 0.014, 7.175], [2.519, 2.526, 7.186], [5.04, 3.778, 7.907], [5.037, 1.257, 7.929], [2.526, 3.791, 8.091], [2.516, 1.266, 8.123], [1.164, 3.776, 8.904], [3.883, 3.778, 8.908], [1.165, 1.26, 8.94], [3.87, 1.26, 8.937], [0.819, 2.522, 9.748], [4.221, 2.519, 9.749], [0.82, 5.032, 9.748], [4.222, 0.001, 9.748], [2.521, 3.777, 11.036], [5.038, 2.405, 11.86], [5.038, 0.113, 11.86], [2.52, 1.258, 13.111], [3.796, 3.776, 13.935], [1.244, 3.776, 13.935], [5.037, 1.258, 14.955], [2.519, 5.028, 15.986], [2.519, 2.522, 15.986], [5.036, 3.774, 16.966], [3.778, 1.257, 17.99], [1.26, 1.256, 17.99], [2.518, 3.774, 19.014], [5.036, 2.521, 19.994], [5.036, 5.027, 19.994], [2.518, 1.256, 21.026]]}}, {"contact_face": "(110)", "contact_strains_percent": [0.1, -5.7], "area_angstrom2": 38.0, "formula": "C109Hf12Mo23", "electron_barrier_eV": 4.18, "hole_barrier_eV": 1.12, "interface_energy_J_per_m2": 3.85, "rough_electron_barriers_at_the_semiconductors_upper_and_lower_faces_from_the_field_in_its_middle_eV": [4.33, 4.02], "k_mesh": [6, 4, 1], "largest_force_eV_per_angstrom": 0.302, "relaxation_settled": true, "thickest_mixed_layer_angstrom": 0.0, "contact_atoms": 35, "contact_atoms_over_3.6_angstrom_from_the_semiconductors": 24, "structure_from_the_learned_potential": {"lattice_angstrom": [[5.035, 0.0, 0.0], [0.0, 7.553, 0.0], [-1.106, 0.932, 32.513]], "species": ["Hf", "Mo", "Mo", "Hf", "Mo", "Mo", "Mo", "Mo", "Hf", "Hf", "Mo", "C", "C", "C", "C", "C", "C", "C", "C", "C", "C", "C", "C", "C", "C", "C", "C", "C", "C", "C", "C", "C", "C", "C", "C", "C", "C", "C", "C", "C", "C", "C", "C", "C", "C", "C", "C", "C", "C", "C", "C", "C", "C", "C", "C", "C", "C", "C", "C", "C", "C", "C", "C", "C", "C", "C", "C", "C", "C", "C", "C", "C", "C", "C", "C", "C", "C", "C", "C", "C", "C", "C", "C", "C", "C", "C", "C", "C", "C", "C", "C", "C", "C", "C", "C", "C", "C", "C", "C", "C", "C", "C", "C", "C", "C", "C", "C", "C", "C", "C", "C", "C", "C", "C", "C", "C", "C", "C", "C", "C", "Hf", "Mo", "Mo", "Hf", "Mo", "Mo", "Hf", "Mo", "Hf", "Mo", "Mo", "Mo", "Mo", "Mo", "Hf", "Hf", "Mo", "Mo", "Mo", "Mo", "Hf", "Hf", "Mo", "Mo"], "cartesian_positions_angstrom": [[0.005, 2.533, -12.72], [3.783, 5.401, -12.683], [1.265, 5.4, -12.681], [2.524, 0.62, -12.702], [2.522, 3.465, -11.391], [0.002, 7.195, -11.319], [3.828, 1.426, -10.008], [1.215, 1.424, -10.006], [0.004, 4.496, -9.976], [2.519, 6.424, -9.658], [2.523, 3.504, -8.935], [1.281, 5.048, -8.11], [3.762, 5.047, -8.11], [3.766, 0.462, -7.953], [1.27, 0.47, -7.95], [3.788, 2.069, -7.87], [1.255, 2.078, -7.871], [0.004, 5.038, -7.261], [2.522, 5.071, -7.211], [0.002, 0.099, -7.156], [2.518, 0.102, -7.124], [5.036, 2.423, -7.089], [2.524, 2.413, -7.02], [0.0, 6.321, -6.322], [5.034, 3.754, -6.298], [2.518, 6.332, -6.282], [2.516, 3.761, -6.233], [0.006, 1.249, -6.126], [2.521, 1.236, -6.094], [3.787, 6.304, -5.386], [1.258, 6.299, -5.389], [1.247, 3.772, -5.364], [3.78, 3.779, -5.368], [1.256, 1.252, -5.268], [3.787, 1.245, -5.275], [1.251, 5.036, -4.481], [3.78, 5.041, -4.47], [1.251, 2.522, -4.427], [3.785, 2.517, -4.441], [3.783, 7.543, -4.435], [1.256, 7.538, -4.437], [2.518, 0.0, -3.561], [2.518, 2.518, -3.561], [2.518, 5.036, -3.561], [0.0, 0.0, -3.561], [0.0, 2.518, -3.561], [0.0, 5.036, -3.561], [2.518, 1.259, -2.67], [2.518, 3.777, -2.67], [2.518, 6.294, -2.67], [0.0, 1.259, -2.67], [0.0, 3.777, -2.67], [5.036, 6.294, -2.67], [3.777, 6.294, -1.78], [3.777, 1.259, -1.78], [3.777, 3.777, -1.78], [1.259, 6.294, -1.78], [1.259, 1.259, -1.78], [1.259, 3.777, -1.78], [3.777, 7.553, -0.89], [3.777, 2.518, -0.89], [3.777, 5.036, -0.89], [1.259, 7.553, -0.89], [1.259, 2.518, -0.89], [1.259, 5.036, -0.89], [0.0, 5.036, 0.0], [0.0, 0.0, 0.0], [0.0, 2.518, 0.0], [2.518, 5.036, 0.0], [2.518, 0.0, 0.0], [2.518, 2.518, 0.0], [0.0, 6.294, 0.89], [0.0, 1.259, 0.89], [0.0, 3.777, 0.89], [2.518, 6.294, 0.89], [2.518, 1.259, 0.89], [2.518, 3.777, 0.89], [1.259, 3.777, 1.78], [1.259, 6.294, 1.78], [1.259, 1.259, 1.78], [3.777, 3.777, 1.78], [3.777, 6.294, 1.78], [3.777, 1.259, 1.78], [1.259, 5.036, 2.67], [1.259, 7.553, 2.67], [1.259, 2.518, 2.67], [3.777, 5.036, 2.67], [3.777, 7.553, 2.67], [3.777, 2.518, 2.67], [2.518, 2.518, 3.561], [2.518, 5.036, 3.561], [2.518, 0.0, 3.561], [5.036, 2.518, 3.561], [5.036, 5.036, 3.561], [5.036, 0.0, 3.561], [0.013, 1.266, 4.398], [2.533, 1.264, 4.403], [2.504, 6.301, 4.474], [5.022, 6.297, 4.477], [2.512, 3.766, 4.473], [5.031, 3.763, 4.482], [1.276, 1.254, 5.239], [3.796, 1.253, 5.248], [1.241, 6.317, 5.377], [3.76, 6.321, 5.384], [3.773, 3.753, 5.392], [1.25, 3.745, 5.395], [1.274, 0.079, 6.194], [1.291, 2.422, 6.232], [3.794, 0.103, 6.224], [3.808, 2.414, 6.25], [1.182, 5.026, 6.297], [3.733, 5.045, 6.308], [0.046, 0.373, 7.054], [2.568, 2.073, 7.059], [2.532, 0.385, 7.053], [0.047, 2.084, 7.066], [2.434, 5.062, 7.135], [4.954, 5.084, 7.17], [2.204, 4.586, 8.428], [4.062, 3.453, 8.718], [0.075, 6.4, 8.771], [2.74, 6.565, 8.858], [1.396, 1.596, 8.9], [1.476, 4.434, 10.231], [3.959, 0.71, 10.313], [1.429, 7.261, 11.623], [2.682, 2.55, 11.608], [3.943, 5.366, 11.626], [0.16, 2.533, 11.614], [1.41, 4.396, 12.993], [3.935, 0.644, 13.024], [2.673, 6.288, 14.349], [0.164, 6.287, 14.351], [3.934, 3.479, 14.362], [1.417, 1.582, 14.362], [3.933, 0.633, 15.7], [1.418, 4.413, 15.736], [0.161, 2.531, 17.086], [2.675, 2.529, 17.086], [1.418, 7.249, 17.08], [3.937, 5.36, 17.094], [1.417, 4.42, 18.478], [3.937, 0.639, 18.4]]}, "structure_relaxed_in_r2scan": {"lattice_angstrom": [[5.035, 0.0, 0.0], [0.0, 7.553, 0.0], [-1.051, 0.947, 32.673]], "species": ["Hf", "Mo", "Mo", "Hf", "Mo", "Mo", "Mo", "Mo", "Hf", "Hf", "Mo", "C", "C", "C", "C", "C", "C", "C", "C", "C", "C", "C", "C", "C", "C", "C", "C", "C", "C", "C", "C", "C", "C", "C", "C", "C", "C", "C", "C", "C", "C", "C", "C", "C", "C", "C", "C", "C", "C", "C", "C", "C", "C", "C", "C", "C", "C", "C", "C", "C", "C", "C", "C", "C", "C", "C", "C", "C", "C", "C", "C", "C", "C", "C", "C", "C", "C", "C", "C", "C", "C", "C", "C", "C", "C", "C", "C", "C", "C", "C", "C", "C", "C", "C", "C", "C", "C", "C", "C", "C", "C", "C", "C", "C", "C", "C", "C", "C", "C", "C", "C", "C", "C", "C", "C", "C", "C", "C", "C", "C", "Hf", "Mo", "Mo", "Hf", "Mo", "Mo", "Hf", "Mo", "Hf", "Mo", "Mo", "Mo", "Mo", "Mo", "Hf", "Hf", "Mo", "Mo", "Mo", "Mo", "Hf", "Hf", "Mo", "Mo"], "cartesian_positions_angstrom": [[0.001, 2.501, -12.782], [3.78, 5.362, -12.744], [1.259, 5.362, -12.746], [2.518, 0.624, -12.746], [2.519, 3.467, -11.428], [0.001, 7.182, -11.413], [3.832, 1.416, -10.043], [1.2, 1.415, -10.044], [-0.001, 4.468, -9.979], [2.516, 6.423, -9.635], [2.517, 3.526, -8.978], [1.265, 5.052, -8.111], [3.768, 5.054, -8.111], [3.766, 0.476, -7.956], [1.269, 0.478, -7.954], [3.781, 2.068, -7.881], [1.25, 2.07, -7.881], [-0.001, 5.034, -7.252], [2.516, 5.064, -7.198], [-0.001, 0.108, -7.158], [2.518, 0.108, -7.118], [5.033, 2.43, -7.096], [2.516, 2.413, -7.029], [-0.006, 6.327, -6.333], [5.039, 3.76, -6.29], [2.52, 6.337, -6.289], [2.518, 3.762, -6.243], [0.001, 1.258, -6.126], [2.517, 1.239, -6.093], [3.781, 6.31, -5.39], [1.25, 6.308, -5.399], [1.256, 3.78, -5.362], [3.782, 3.777, -5.366], [1.253, 1.246, -5.269], [3.782, 1.25, -5.271], [1.255, 5.048, -4.476], [3.781, 5.043, -4.478], [1.255, 2.522, -4.438], [3.78, 2.523, -4.436], [3.781, 7.545, -4.436], [1.255, 7.538, -4.437], [2.518, 0.0, -3.561], [2.518, 2.518, -3.561], [2.518, 5.036, -3.561], [0.0, 0.0, -3.561], [0.0, 2.518, -3.561], [0.0, 5.036, -3.561], [2.518, 1.259, -2.67], [2.518, 3.777, -2.67], [2.518, 6.294, -2.67], [0.0, 1.259, -2.67], [0.0, 3.777, -2.67], [5.036, 6.294, -2.67], [3.777, 6.294, -1.78], [3.777, 1.259, -1.78], [3.777, 3.777, -1.78], [1.259, 6.294, -1.78], [1.259, 1.259, -1.78], [1.259, 3.777, -1.78], [3.777, 7.553, -0.89], [3.777, 2.518, -0.89], [3.777, 5.036, -0.89], [1.259, 7.553, -0.89], [1.259, 2.518, -0.89], [1.259, 5.036, -0.89], [0.0, 5.036, 0.0], [0.0, 0.0, 0.0], [0.0, 2.518, 0.0], [2.518, 5.036, 0.0], [2.518, 0.0, 0.0], [2.518, 2.518, 0.0], [0.0, 6.294, 0.89], [0.0, 1.259, 0.89], [0.0, 3.777, 0.89], [2.518, 6.294, 0.89], [2.518, 1.259, 0.89], [2.518, 3.777, 0.89], [1.259, 3.777, 1.78], [1.259, 6.294, 1.78], [1.259, 1.259, 1.78], [3.777, 3.777, 1.78], [3.777, 6.294, 1.78], [3.777, 1.259, 1.78], [1.259, 5.036, 2.67], [1.259, 7.553, 2.67], [1.259, 2.518, 2.67], [3.777, 5.036, 2.67], [3.777, 7.553, 2.67], [3.777, 2.518, 2.67], [2.518, 2.518, 3.561], [2.518, 5.036, 3.561], [2.518, 0.0, 3.561], [5.036, 2.518, 3.561], [5.036, 5.036, 3.561], [5.036, 0.0, 3.561], [0.01, 1.26, 4.402], [2.528, 1.259, 4.399], [2.512, 6.302, 4.477], [5.028, 6.303, 4.475], [2.512, 3.767, 4.488], [5.027, 3.764, 4.485], [1.277, 1.258, 5.247], [3.794, 1.25, 5.246], [1.244, 6.322, 5.376], [3.768, 6.32, 5.386], [3.77, 3.757, 5.398], [1.244, 3.757, 5.403], [1.273, 0.082, 6.201], [1.282, 2.429, 6.24], [3.795, 0.086, 6.232], [3.8, 2.411, 6.233], [1.199, 5.05, 6.3], [3.741, 5.034, 6.306], [0.041, 0.382, 7.059], [2.569, 2.079, 7.056], [2.525, 0.365, 7.052], [0.034, 2.096, 7.078], [2.444, 5.063, 7.144], [4.966, 5.143, 7.157], [2.251, 4.512, 8.435], [4.099, 3.431, 8.785], [0.072, 6.401, 8.786], [2.752, 6.556, 8.856], [1.425, 1.612, 8.88], [1.504, 4.462, 10.259], [3.985, 0.738, 10.327], [1.475, 7.266, 11.615], [2.728, 2.557, 11.647], [3.991, 5.382, 11.622], [0.208, 2.552, 11.624], [1.463, 4.424, 13.016], [3.985, 0.655, 13.054], [2.728, 6.31, 14.396], [0.211, 6.307, 14.392], [3.99, 3.49, 14.395], [1.472, 1.583, 14.401], [3.987, 0.641, 15.784], [1.471, 4.424, 15.772], [0.212, 2.535, 17.154], [2.727, 2.535, 17.157], [1.467, 7.261, 17.156], [3.987, 5.35, 17.154], [1.468, 4.433, 18.535], [3.987, 0.614, 18.504]]}}, {"contact_face": "(100)", "contact_strains_percent": [5.5, 5.5], "area_angstrom2": 31.7, "formula": "C105Hf9Mo16", "electron_barrier_eV": 3.89, "hole_barrier_eV": 1.41, "interface_energy_J_per_m2": 3.36, "k_mesh": [6, 6, 1], "largest_force_eV_per_angstrom": 0.33, "relaxation_settled": true, "thickest_mixed_layer_angstrom": 0.0, "contact_atoms": 25, "contact_atoms_over_3.6_angstrom_from_the_semiconductors": 17, "structure_from_the_learned_potential": {"lattice_angstrom": [[2.518, 5.035, 0.0], [-5.035, 2.518, 0.0], [-2.271, 0.063, 33.656]], "species": ["Mo", "Mo", "Hf", "Mo", "Mo", "Hf", "C", "C", "C", "C", "C", "C", "C", "C", "C", "C", "C", "C", "C", "C", "C", "C", "C", "C", "C", "C", "C", "C", "C", "C", "C", "C", "C", "C", "C", "C", "C", "C", "C", "C", "C", "C", "C", "C", "C", "C", "C", "C", "C", "C", "C", "C", "C", "C", "C", "C", "C", "C", "C", "C", "C", "C", "C", "C", "C", "C", "C", "C", "C", "C", "C", "C", "C", "C", "C", "C", "C", "C", "C", "C", "C", "C", "C", "C", "C", "C", "C", "C", "C", "C", "C", "C", "C", "C", "C", "C", "C", "C", "C", "C", "C", "C", "C", "C", "C", "C", "C", "C", "C", "C", "C", "Hf", "Mo", "Mo", "Hf", "Mo", "Mo", "Hf", "Mo", "Mo", "Hf", "Mo", "Mo", "Hf", "Mo", "Mo", "Hf", "Mo", "Mo", "Hf"], "cartesian_positions_angstrom": [[-0.679, 6.307, -12.45], [-1.849, 3.802, -12.446], [0.004, 1.275, -11.327], [0.009, 4.338, -10.61], [-2.531, 5.775, -10.611], [-2.516, 2.527, -10.074], [-0.826, 1.269, -8.892], [-4.208, 3.778, -8.894], [1.251, 3.784, -8.875], [-1.377, 6.255, -8.873], [-1.12, 3.821, -8.876], [1.202, 2.524, -8.045], [1.321, 5.043, -8.04], [-1.191, 2.549, -8.034], [-3.835, 2.499, -8.033], [-1.251, 5.036, -8.012], [-2.51, 2.52, -7.146], [-2.538, 5.009, -7.135], [0.028, 5.07, -7.128], [0.012, 2.556, -7.077], [-2.522, 7.52, -7.071], [-2.51, 1.269, -6.243], [-2.522, 3.776, -6.241], [-2.525, 6.269, -6.213], [0.002, 1.264, -6.219], [0.01, 3.803, -6.213], [-1.258, 3.782, -5.337], [-1.254, 6.289, -5.346], [-3.778, 3.769, -5.333], [-1.256, 1.263, -5.336], [1.26, 3.775, -5.326], [-1.262, 5.042, -4.451], [-1.258, 2.518, -4.446], [-3.777, 2.51, -4.449], [-3.775, 5.034, -4.446], [1.261, 5.034, -4.446], [0.0, 5.036, -3.561], [-2.518, 2.518, -3.561], [-2.518, 5.036, -3.561], [0.0, 0.0, -3.561], [0.0, 2.518, -3.561], [0.0, 6.294, -2.67], [-2.518, 3.777, -2.67], [-2.518, 6.294, -2.67], [0.0, 1.259, -2.67], [0.0, 3.777, -2.67], [1.259, 3.777, -1.78], [-1.259, 1.259, -1.78], [-1.259, 3.777, -1.78], [-1.259, 6.294, -1.78], [-3.777, 3.777, -1.78], [1.259, 5.036, -0.89], [-1.259, 2.518, -0.89], [-1.259, 5.036, -0.89], [-3.777, 2.518, -0.89], [1.259, 2.518, -0.89], [-2.518, 5.036, 0.0], [0.0, 0.0, 0.0], [0.0, 2.518, 0.0], [0.0, 5.036, 0.0], [-2.518, 2.518, 0.0], [-2.518, 6.294, 0.89], [0.0, 1.259, 0.89], [0.0, 3.777, 0.89], [-2.518, 1.259, 0.89], [-2.518, 3.777, 0.89], [-1.259, 3.777, 1.78], [-1.259, 6.294, 1.78], [-3.777, 3.777, 1.78], [1.259, 3.777, 1.78], [-1.259, 1.259, 1.78], [-1.259, 5.036, 2.67], [-3.777, 2.518, 2.67], [1.259, 2.518, 2.67], [1.259, 5.036, 2.67], [-1.259, 2.518, 2.67], [0.0, 2.518, 3.561], [0.0, 5.036, 3.561], [-2.518, 2.518, 3.561], [-2.518, 5.036, 3.561], [0.0, 0.0, 3.561], [-0.005, 3.777, 4.445], [-0.009, 1.257, 4.448], [-2.518, 6.292, 4.445], [-2.529, 3.775, 4.445], [-0.004, 6.297, 4.452], [1.259, 3.778, 5.323], [-3.799, 3.776, 5.345], [-1.26, 1.267, 5.333], [-1.267, 3.775, 5.328], [-1.255, 6.293, 5.344], [-1.248, 5.025, 6.206], [1.238, 2.523, 6.21], [1.28, 5.04, 6.224], [-1.284, 2.523, 6.233], [-3.785, 2.521, 6.269], [-2.527, 5.026, 7.043], [0.065, 5.026, 7.093], [-0.06, 2.544, 7.104], [-5.029, 2.52, 7.17], [-2.543, 2.536, 7.168], [0.004, 6.259, 8.015], [-2.526, 6.198, 8.015], [0.002, 3.777, 8.017], [-2.532, 3.869, 8.037], [-0.043, 1.331, 8.063], [-1.238, 5.872, 8.79], [-1.249, 4.154, 8.822], [1.25, 3.352, 8.89], [-3.785, 4.229, 8.899], [-1.335, 1.325, 8.962], [-4.896, 2.499, 10.048], [-0.45, 5.12, 10.642], [-1.564, 2.637, 10.639], [-3.647, 5.062, 11.348], [-3.502, 1.942, 12.396], [-0.996, 0.749, 12.47], [-1.025, 3.871, 13.279], [-2.919, 6.372, 14.142], [-4.15, 3.862, 14.152], [-2.278, 1.35, 15.059], [0.246, 3.234, 15.945], [-2.278, 4.491, 15.939], [-4.791, 2.603, 16.83], [-1.644, 2.595, 17.714], [-0.389, 5.122, 17.714], [-3.534, 5.118, 18.593], [-3.526, 1.953, 19.508], [-1.017, 0.726, 19.512], [-1.018, 3.861, 20.385]]}, "structure_relaxed_in_r2scan": {"lattice_angstrom": [[2.518, 5.035, 0.0], [-5.035, 2.518, 0.0], [-2.322, 0.072, 33.634]], "species": ["Mo", "Mo", "Hf", "Mo", "Mo", "Hf", "C", "C", "C", "C", "C", "C", "C", "C", "C", "C", "C", "C", "C", "C", "C", "C", "C", "C", "C", "C", "C", "C", "C", "C", "C", "C", "C", "C", "C", "C", "C", "C", "C", "C", "C", "C", "C", "C", "C", "C", "C", "C", "C", "C", "C", "C", "C", "C", "C", "C", "C", "C", "C", "C", "C", "C", "C", "C", "C", "C", "C", "C", "C", "C", "C", "C", "C", "C", "C", "C", "C", "C", "C", "C", "C", "C", "C", "C", "C", "C", "C", "C", "C", "C", "C", "C", "C", "C", "C", "C", "C", "C", "C", "C", "C", "C", "C", "C", "C", "C", "C", "C", "C", "C", "C", "Hf", "Mo", "Mo", "Hf", "Mo", "Mo", "Hf", "Mo", "Mo", "Hf", "Mo", "Mo", "Hf", "Mo", "Mo", "Hf", "Mo", "Mo", "Hf"], "cartesian_positions_angstrom": [[-0.704, 6.294, -12.457], [-1.834, 3.767, -12.459], [-0.008, 1.251, -11.365], [-0.013, 4.314, -10.634], [-2.542, 5.761, -10.632], [-2.527, 2.51, -10.072], [-0.83, 1.261, -8.902], [-4.222, 3.767, -8.906], [1.23, 3.769, -8.866], [-1.41, 6.239, -8.882], [-1.108, 3.806, -8.875], [1.194, 2.507, -8.035], [1.299, 5.032, -8.043], [-1.196, 2.532, -8.028], [-3.865, 2.488, -8.037], [-1.269, 5.023, -8.023], [-2.534, 2.509, -7.158], [-2.549, 4.998, -7.132], [0.012, 5.065, -7.136], [0.001, 2.544, -7.072], [-2.544, 7.516, -7.08], [-2.519, 1.259, -6.244], [-2.524, 3.762, -6.245], [-2.531, 6.268, -6.221], [-0.002, 1.251, -6.215], [0.007, 3.799, -6.219], [-1.261, 3.78, -5.34], [-1.263, 6.29, -5.344], [-3.78, 3.771, -5.338], [-1.263, 1.268, -5.34], [1.256, 3.778, -5.327], [-1.26, 5.038, -4.451], [-1.259, 2.518, -4.447], [-3.777, 2.515, -4.452], [-3.774, 5.035, -4.446], [1.26, 5.04, -4.446], [0.0, 5.036, -3.561], [-2.518, 2.518, -3.561], [-2.518, 5.036, -3.561], [0.0, 0.0, -3.561], [0.0, 2.518, -3.561], [0.0, 6.294, -2.67], [-2.518, 3.777, -2.67], [-2.518, 6.294, -2.67], [0.0, 1.259, -2.67], [0.0, 3.777, -2.67], [1.259, 3.777, -1.78], [-1.259, 1.259, -1.78], [-1.259, 3.777, -1.78], [-1.259, 6.294, -1.78], [-3.777, 3.777, -1.78], [1.259, 5.036, -0.89], [-1.259, 2.518, -0.89], [-1.259, 5.036, -0.89], [-3.777, 2.518, -0.89], [1.259, 2.518, -0.89], [-2.518, 5.036, 0.0], [0.0, 0.0, 0.0], [0.0, 2.518, 0.0], [0.0, 5.036, 0.0], [-2.518, 2.518, 0.0], [-2.518, 6.294, 0.89], [0.0, 1.259, 0.89], [0.0, 3.777, 0.89], [-2.518, 1.259, 0.89], [-2.518, 3.777, 0.89], [-1.259, 3.777, 1.78], [-1.259, 6.294, 1.78], [-3.777, 3.777, 1.78], [1.259, 3.777, 1.78], [-1.259, 1.259, 1.78], [-1.259, 5.036, 2.67], [-3.777, 2.518, 2.67], [1.259, 2.518, 2.67], [1.259, 5.036, 2.67], [-1.259, 2.518, 2.67], [0.0, 2.518, 3.561], [0.0, 5.036, 3.561], [-2.518, 2.518, 3.561], [-2.518, 5.036, 3.561], [0.0, 0.0, 3.561], [0.003, 3.776, 4.445], [-0.008, 1.26, 4.45], [-2.515, 6.294, 4.45], [-2.528, 3.775, 4.448], [0.003, 6.296, 4.453], [1.264, 3.775, 5.335], [-3.795, 3.773, 5.343], [-1.26, 1.259, 5.349], [-1.264, 3.772, 5.325], [-1.25, 6.293, 5.344], [-1.242, 5.022, 6.206], [1.238, 2.518, 6.212], [1.286, 5.03, 6.236], [-1.287, 2.525, 6.237], [-3.78, 2.519, 6.262], [-2.52, 5.018, 7.04], [0.062, 5.014, 7.1], [-0.057, 2.541, 7.111], [-5.021, 2.514, 7.176], [-2.546, 2.525, 7.17], [0.013, 6.248, 8.028], [-2.509, 6.186, 8.014], [0.018, 3.768, 8.032], [-2.525, 3.855, 8.03], [-0.032, 1.33, 8.059], [-1.229, 5.874, 8.815], [-1.241, 4.11, 8.835], [1.273, 3.345, 8.9], [-3.77, 4.223, 8.906], [-1.327, 1.34, 8.95], [-4.957, 2.516, 10.05], [-0.555, 5.127, 10.709], [-1.626, 2.649, 10.64], [-3.676, 5.051, 11.36], [-3.576, 1.897, 12.422], [-1.071, 0.739, 12.508], [-1.095, 3.814, 13.272], [-3.008, 6.339, 14.193], [-4.19, 3.811, 14.171], [-2.329, 1.308, 15.06], [0.184, 3.215, 15.939], [-2.343, 4.445, 15.926], [-4.844, 2.569, 16.824], [-1.684, 2.576, 17.707], [-0.458, 5.106, 17.724], [-3.587, 5.1, 18.586], [-3.59, 1.904, 19.451], [-1.06, 0.734, 19.466], [-1.074, 3.84, 20.379]]}}], "notes_on_the_results": {"notes": ["the search could add or remove atoms at the chemical potentials given, as if from a reservoir, and the interface energy includes what that gained; had the two crystals been their only source, with pure elements left over, the same cells would give 3.57 J/m², or less if those elements reacted in turn"]}, "run_times": ["structure search with the learned potential PET-MAD, 4 runs (110 to 215 atoms): 708 to 1,809 s each on 16 vCPUs (AMD EPYC).", "r²SCAN relaxation in our DFT code, 4 runs (110 to 215 atoms): 182 to 2,049 s each on 16 vCPUs (AMD EPYC, Intel Xeon).", "r²SCAN single point in our DFT code (215 atoms): 1,630 s on 16 vCPUs (Intel Xeon).", "r²SCAN single point in our DFT code, 3 runs (110 to 144 atoms): 111 to 227 s each on 16 vCPUs (AMD EPYC, Intel Xeon)."]}